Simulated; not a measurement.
{"series": "Responses to fields and strains: Hf0.5Zr0.5O2 with 2 X on cation sites and 1 anion vacancy, in a cell of 32 formula units, as a (111) film at -1% strain", "what_changes": "the element X", "about": "These values are gathered from the members' own records, and the series may have further members that aren't given here. A pair of members is compared in the methods that have both. The methods disagree on it if two put it in opposite orders, each by more than any stated margin, and it's otherwise too close to tell if one is within that margin. Signs are counted likewise. A percentage is null where the mean size is within the margin. Agreement between methods doesn't show that they're right.", "quantities": [{"quantity": "the polar phase's static permittivity normal to the film", "methods_and_checks": ["DFT, for one domain at 0 K, from structures that the learned potential PET-MAD proposed. Each functional has its own relaxations. Against measurements, the static permittivity of stress-free cells in r²SCAN+rVV10 had errors of −31 to +145% (8 values) in HfO2 and its alloys and −11 to +27% (6 values) in ZrO2 and its alloys."], "members": [{"member": "Al", "r²SCAN+rVV10": 26.9, "r²SCAN": 27.3, "PBEsol": 28.1, "LDA": 26.9}, {"member": "Y", "r²SCAN+rVV10": 22.5, "r²SCAN": 23.2, "PBEsol": 23.8, "LDA": 22.5}, {"member": "La", "r²SCAN+rVV10": 24.2, "r²SCAN": 25.6, "PBEsol": 25.6, "LDA": 23.8}, {"member": "Gd", "r²SCAN+rVV10": 22.8, "r²SCAN": 23.5, "PBEsol": 24.1, "LDA": 22.8}, {"member": "Ga", "r²SCAN+rVV10": 26.8, "r²SCAN": 28.5, "PBEsol": 28.8, "LDA": 26.6}, {"member": "Sc", "r²SCAN+rVV10": 22.3, "r²SCAN": 22.9, "PBEsol": 23.6, "LDA": 22.3}], "agreement": {"margin": 0.3, "all methods": {"on_each_member's_sign": {"agree": 6, "disagree": 0}, "on_each_pair's_order": {"agree": 12, "disagree": 0, "too_close_to_tell": 3}}, "r²SCAN against r²SCAN+rVV10": {"on_each_member's_sign": {"agree": 6, "disagree": 0}, "on_each_pair's_order": {"agree": 12, "disagree": 0, "too_close_to_tell": 3}, "mean_difference": 0.917, "mean_absolute_difference_as_percent_of_the_mean_size": 3.8, "mean_absolute_difference_in_changes_between_members_as_percent_of_their_mean_size": 23.9}, "PBEsol against r²SCAN+rVV10": {"on_each_member's_sign": {"agree": 6, "disagree": 0}, "on_each_pair's_order": {"agree": 12, "disagree": 0, "too_close_to_tell": 3}, "mean_difference": 1.42, "mean_absolute_difference_as_percent_of_the_mean_size": 5.8, "mean_absolute_difference_in_changes_between_members_as_percent_of_their_mean_size": 11.5}, "LDA against r²SCAN+rVV10": {"on_each_member's_sign": {"agree": 6, "disagree": 0}, "on_each_pair's_order": {"agree": 12, "disagree": 0, "too_close_to_tell": 3}, "mean_difference": -0.1, "mean_absolute_difference_as_percent_of_the_mean_size": 0.4, "mean_absolute_difference_in_changes_between_members_as_percent_of_their_mean_size": 7.0}}}, {"quantity": "the polar phase's e33, in C/m²", "methods_and_checks": ["DFT, for one domain at 0 K, from structures that the learned potential PET-MAD proposed. Each functional has its own relaxations. Signs are for an axis along the polarisation, as counted from the fluorite structure. This quantity wasn't checked against measurements in HfO2 or ZrO2."], "members": [{"member": "Al", "r²SCAN+rVV10": -1.96, "r²SCAN": -1.54, "PBEsol": -1.77, "LDA": -1.87}, {"member": "Y", "r²SCAN+rVV10": -1.53, "r²SCAN": -1.31, "PBEsol": -1.42, "LDA": -1.67}, {"member": "La", "r²SCAN+rVV10": -1.67, "r²SCAN": -1.49, "PBEsol": -1.57, "LDA": -1.82}, {"member": "Gd", "r²SCAN+rVV10": -1.63, "r²SCAN": -1.39, "PBEsol": -1.5, "LDA": -1.76}, {"member": "Ga", "r²SCAN+rVV10": -1.65, "r²SCAN": -1.56, "PBEsol": -1.56, "LDA": -1.71}, {"member": "Sc", "r²SCAN+rVV10": -1.41, "r²SCAN": -1.22, "PBEsol": -1.34, "LDA": -1.55}], "agreement": {"margin": 0.015, "all methods": {"on_each_member's_sign": {"agree": 6, "disagree": 0}, "on_each_pair's_order": {"agree": 12, "disagree": 3}}, "r²SCAN against r²SCAN+rVV10": {"on_each_member's_sign": {"agree": 6, "disagree": 0}, "on_each_pair's_order": {"agree": 13, "disagree": 2}, "mean_difference": 0.223, "mean_absolute_difference_as_percent_of_the_mean_size": 13.6, "mean_absolute_difference_in_changes_between_members_as_percent_of_their_mean_size": 58.3}, "PBEsol against r²SCAN+rVV10": {"on_each_member's_sign": {"agree": 6, "disagree": 0}, "on_each_pair's_order": {"agree": 14, "disagree": 0, "too_close_to_tell": 1}, "mean_difference": 0.115, "mean_absolute_difference_as_percent_of_the_mean_size": 7.0, "mean_absolute_difference_in_changes_between_members_as_percent_of_their_mean_size": 22.9}, "LDA against r²SCAN+rVV10": {"on_each_member's_sign": {"agree": 6, "disagree": 0}, "on_each_pair's_order": {"agree": 14, "disagree": 1}, "mean_difference": -0.0883, "mean_absolute_difference_as_percent_of_the_mean_size": 7.2, "mean_absolute_difference_in_changes_between_members_as_percent_of_their_mean_size": 45.5}}}, {"quantity": "the polar phase's d33 with its plane clamped, in pm/V", "methods_and_checks": ["DFT, for one domain at 0 K, from structures that the learned potential PET-MAD proposed. Each functional has its own relaxations. Signs are for an axis along the polarisation, as counted from the fluorite structure. This quantity wasn't checked against measurements in HfO2 or ZrO2."], "members": [{"member": "Al", "r²SCAN+rVV10": -7.24, "r²SCAN": -6.96, "PBEsol": -6.61, "LDA": -5.76}, {"member": "Y", "r²SCAN+rVV10": -2.63, "r²SCAN": -2.73, "PBEsol": -2.47, "LDA": -2.2}, {"member": "La", "r²SCAN+rVV10": -4.66, "r²SCAN": -5.92, "PBEsol": -4.4, "LDA": -3.58}, {"member": "Gd", "r²SCAN+rVV10": -3.04, "r²SCAN": -3.16, "PBEsol": -2.82, "LDA": -2.52}, {"member": "Ga", "r²SCAN+rVV10": -6.67, "r²SCAN": -9.34, "PBEsol": -6.85, "LDA": -4.7}, {"member": "Sc", "r²SCAN+rVV10": -2.08, "r²SCAN": -2.19, "PBEsol": -2.01, "LDA": -1.76}], "agreement": {"margin": 0.05, "all methods": {"on_each_member's_sign": {"agree": 6, "disagree": 0}, "on_each_pair's_order": {"agree": 14, "disagree": 1}}, "r²SCAN against r²SCAN+rVV10": {"on_each_member's_sign": {"agree": 6, "disagree": 0}, "on_each_pair's_order": {"agree": 14, "disagree": 1}, "mean_difference": -0.663, "mean_absolute_difference_as_percent_of_the_mean_size": 17.2, "mean_absolute_difference_in_changes_between_members_as_percent_of_their_mean_size": 46.1}, "PBEsol against r²SCAN+rVV10": {"on_each_member's_sign": {"agree": 6, "disagree": 0}, "on_each_pair's_order": {"agree": 14, "disagree": 1}, "mean_difference": 0.193, "mean_absolute_difference_as_percent_of_the_mean_size": 5.8, "mean_absolute_difference_in_changes_between_members_as_percent_of_their_mean_size": 11.8}, "LDA against r²SCAN+rVV10": {"on_each_member's_sign": {"agree": 6, "disagree": 0}, "on_each_pair's_order": {"agree": 15, "disagree": 0}, "mean_difference": 0.967, "mean_absolute_difference_as_percent_of_the_mean_size": 22.0, "mean_absolute_difference_in_changes_between_members_as_percent_of_their_mean_size": 30.2}}}, {"quantity": "the tetragonal phase's static permittivity normal to the film, with its fourfold axis at about 55° to the film's normal", "methods_and_checks": ["DFT, for one domain at 0 K, from structures that the learned potential PET-MAD proposed. Each functional has its own relaxations. Against measurements, the static permittivity of stress-free cells in r²SCAN+rVV10 had errors of −31 to +145% (8 values) in HfO2 and its alloys and −11 to +27% (6 values) in ZrO2 and its alloys."], "members": [{"member": "Al", "note": "In every method the tetragonal cell has distorted with the cell's own period, and only 46 to 61% of the Hf and Zr that could have eight bonds keep them. That can halve its permittivity.", "r²SCAN+rVV10": 38.3, "r²SCAN": 38.1, "PBEsol": 41.1, "LDA": 38.7}, {"member": "Y", "note": "In r²SCAN+rVV10, r²SCAN and PBEsol the tetragonal cell has distorted with the cell's own period, and only 53 to 65% of the Hf and Zr that could have eight bonds keep them. That can halve its permittivity. The other methods are in a less distorted form.", "r²SCAN+rVV10": 31.4, "r²SCAN": 32.0, "PBEsol": 32.4, "LDA": 36.1}, {"member": "La", "note": "In every method the tetragonal cell has distorted with the cell's own period, and only 30 to 61% of the Hf and Zr that could have eight bonds keep them. That can halve its permittivity.", "r²SCAN+rVV10": 43.6, "r²SCAN": 33.8, "PBEsol": 42.9, "LDA": 42.9}, {"member": "Gd", "note": "In r²SCAN+rVV10, r²SCAN and PBEsol the tetragonal cell has distorted with the cell's own period, and only 65 to 72% of the Hf and Zr that could have eight bonds keep them. That can halve its permittivity. The other methods are in a less distorted form.", "r²SCAN+rVV10": 48.3, "r²SCAN": 85.0, "PBEsol": 52.6, "LDA": 49.9}, {"member": "Ga", "note": "In every method the tetragonal cell has distorted with the cell's own period, and only 61 to 76% of the Hf and Zr that could have eight bonds keep them. That can halve its permittivity.", "r²SCAN+rVV10": 38.7, "r²SCAN": 36.7, "PBEsol": 41.0, "LDA": 39.3}, {"member": "Sc", "note": "In r²SCAN the tetragonal cell has distorted with the cell's own period, and only 65% of the Hf and Zr that could have eight bonds keep them. That can halve its permittivity. The other methods are in a less distorted form.", "r²SCAN+rVV10": 54.5, "r²SCAN": 65.8, "PBEsol": 54.7, "LDA": 55.2}], "agreement": {"margin": 0.5, "all methods": {"on_each_member's_sign": {"agree": 6, "disagree": 0}, "on_each_pair's_order": {"agree": 11, "disagree": 4}}, "r²SCAN against r²SCAN+rVV10": {"on_each_member's_sign": {"agree": 6, "disagree": 0}, "on_each_pair's_order": {"agree": 11, "disagree": 3, "too_close_to_tell": 1}, "mean_difference": 6.1, "mean_absolute_difference_as_percent_of_the_mean_size": 23.8, "mean_absolute_difference_in_changes_between_members_as_percent_of_their_mean_size": 181.6}, "PBEsol against r²SCAN+rVV10": {"on_each_member's_sign": {"agree": 6, "disagree": 0}, "on_each_pair's_order": {"agree": 14, "disagree": 0, "too_close_to_tell": 1}, "mean_difference": 1.65, "mean_absolute_difference_as_percent_of_the_mean_size": 4.4, "mean_absolute_difference_in_changes_between_members_as_percent_of_their_mean_size": 22.7}, "LDA against r²SCAN+rVV10": {"on_each_member's_sign": {"agree": 6, "disagree": 0}, "on_each_pair's_order": {"agree": 14, "disagree": 0, "too_close_to_tell": 1}, "mean_difference": 1.22, "mean_absolute_difference_as_percent_of_the_mean_size": 3.4, "mean_absolute_difference_in_changes_between_members_as_percent_of_their_mean_size": 20.4}}}, {"quantity": "the monoclinic phase's static permittivity normal to the film, with its long axis (when stress-free) at about 55° to the film's normal, its twofold axis at about 55° to the film's normal and the normal within its acute angle", "methods_and_checks": ["DFT, for one domain at 0 K, from structures that the learned potential PET-MAD proposed. Each functional has its own relaxations. Against measurements, the static permittivity of stress-free cells in r²SCAN+rVV10 had errors of −31 to +145% (8 values) in HfO2 and its alloys and −11 to +27% (6 values) in ZrO2 and its alloys."], "members": [{"member": "Al", "note": "In every method the monoclinic cell lies 39 to 44% of the way from the pure phase to the tetragonal phase, so its permittivity can be far from an undistorted one's.", "r²SCAN+rVV10": 29.2, "r²SCAN": 24.4, "PBEsol": 24.9}, {"member": "Ga", "note": "In every method the monoclinic cell lies 39 to 43% of the way from the pure phase to the tetragonal phase, so its permittivity can be far from an undistorted one's.", "r²SCAN+rVV10": 25.3, "r²SCAN": 23.3, "PBEsol": 23.8}, {"member": "Sc", "note": "In every method the monoclinic cell lies 31 to 38% of the way from the pure phase to the tetragonal phase, so its permittivity can be far from an undistorted one's.", "r²SCAN+rVV10": 21.8, "r²SCAN": 22.0, "PBEsol": 22.3, "LDA": 21.9}], "agreement": {"margin": 0.2, "all methods": {"on_each_member's_sign": {"agree": 3, "disagree": 0}, "on_each_pair's_order": {"agree": 3, "disagree": 0}}, "r²SCAN against r²SCAN+rVV10": {"on_each_member's_sign": {"agree": 3, "disagree": 0}, "on_each_pair's_order": {"agree": 3, "disagree": 0}, "mean_difference": -2.2, "mean_absolute_difference_as_percent_of_the_mean_size": 9.2, "mean_absolute_difference_in_changes_between_members_as_percent_of_their_mean_size": 67.6}, "PBEsol against r²SCAN+rVV10": {"on_each_member's_sign": {"agree": 3, "disagree": 0}, "on_each_pair's_order": {"agree": 3, "disagree": 0}, "mean_difference": -1.77, "mean_absolute_difference_as_percent_of_the_mean_size": 8.3, "mean_absolute_difference_in_changes_between_members_as_percent_of_their_mean_size": 64.9}}}]}